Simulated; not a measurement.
{"formula": "Cs2Na2NpTe4", "space_group": "C2/m", "property": "orbital make-up of the electronic states", "method": {"name": "r²SCAN+rVV10, with Löwdin's projections of the states", "program": "our DFT code", "known_error": "In our tests on 61 crystals, our DFT code and VASP agreed within 0.05 eV on a centre and 1 point on a share nine times in ten, but another choice of orbitals often changes a share by 10 to 60% of itself, and typically moves a centre by 0.1 eV, or by 0.3 for an early metal's d and 0.7 for a metal's p."}, "notes": ["Our DFT code projects the states on free atoms' orbitals, made orthogonal by Löwdin's method, and our own script averages over energy, so counts and shares are approximate.", "A shell's centre is the mean energy of the middle 80% of its filled states, over all its element's atoms, and its marks are the means around their 10% and 90% points. Its count includes its share of the bonds, so a formally empty shell has one too.", "Energies are from the valence-band top, and states are counted down to −12 eV, or −17 for Cs 5p, Np 6d, Te 5s and Te 5p. A shell may have gaps between its marks, so its centre is a mean and needn't be a level. Weight in a distant band can pull a mark far out, and the centre too.", "In reality the 5f states of Np are much changed by spin–orbit coupling and by correlation, which are left out, so their figures are only a rough guide.", "The shares of the highest filled and the lowest empty state are means over any states that are degenerate with them. Those within 0.3 eV can differ, since a flatter band nearby can outweigh that state.", "The rest of the states lies in shells that aren't named, such as most elements' outer s, or in no orbital, as between the atoms. Most metals' empty p shells aren't projected on, so their neighbours' counts and shares take in part of that weight.", "The empty d shell of Cs isn't projected on, so the other atoms' shares take in part of that weight.", "The d shell of Np is wide enough to take in part of the neighbours' states, so its weight in the filled states can be too high.", "These states are calculated without spin–orbit coupling, which would split Cs 5p and Te 5p.", "The remaining notes are on the crystal's structure and ground state.", "A partly filled 5f shell has several states in r²SCAN, and a calculation can end in one that is up to 0.1 eV per atom above the lowest, with another gap and another ranking of the magnetic orders.", "The ground state's moments on neptunium are the spins alone, without the orbital moments that spin–orbit coupling brings. The real moments on neptunium, and their order, may be quite different, or they may vanish.", "With moments on an open 5f shell, the gap in r²SCAN+rVV10 was typically one to two thirds of HSE06's in our tests, both without spin–orbit coupling, which may narrow them.", "With spin–orbit coupling a gap in r²SCAN+rVV10 is usually too narrow, so it needn't be nearer the real one than the gap without.", "r²SCAN+rVV10 can choose the wrong magnetic order, or give one to a crystal that really has none."], "structure": {"cell": {"a": 17.52, "b": 4.739, "c": 8.828, "beta": 110.13}, "sites": [["Cs", "4i", 0.1345, 0, 0.5669], ["Na", "4i", 0.3196, 0, 0.0248], ["Np", "2a", 0, 0, 0], ["Te", "4i", 0.1852, 0, 0.1812], ["Te", "4i", 0.494, 0, 0.2298]], "relaxed_in": "r²SCAN+rVV10", "starting_structure": "a calculated one from the Alexandria database"}, "values": {"filled_shells": {"Cs 5p": {"electrons_per_atom": 6.0, "centre_eV": -8.29, "lower_mark_eV": -8.5, "upper_mark_eV": -8.2}, "Np 6d": {"electrons_per_atom": 2.2, "centre_eV": null, "lower_mark_eV": null, "upper_mark_eV": -0.8}, "Np 5f": {"electrons_per_atom": 4.0, "centre_eV": -0.84, "lower_mark_eV": -1.3, "upper_mark_eV": -0.3}, "Te 5s": {"electrons_per_atom": 1.8, "centre_eV": -9.63, "lower_mark_eV": -10.0, "upper_mark_eV": -8.8}, "Te 5p": {"electrons_per_atom": 4.8, "centre_eV": -1.05, "lower_mark_eV": -2.1, "upper_mark_eV": -0.2}}, "shares_within_0.3_eV_of_the_valence_band_top_percent": {"Te 5p": 84, "Np 5f": 11, "Np 6d": 1, "the rest": 3}, "shares_within_0.3_eV_of_the_conduction_band_bottom_percent": {"Np 5f": 77, "Te 5p": 18, "Np 6d": 1, "Te 5s": 1, "the rest": 3}, "shares_of_the_highest_filled_state_percent": {"Te 5p": 78, "Np 5f": 20, "the rest": 1}, "shares_of_the_lowest_empty_state_percent": {"Np 5f": 79, "Te 5p": 15, "Te 5s": 1, "the rest": 5}}, "ground_state": {"method": "r²SCAN+rVV10", "program": "our DFT code", "energy_above_hull_meV_per_atom": 49, "magnetic_order": "antiferromagnetic"}, "notes_on_the_results": {"notes": ["Part of Np 6d lies far down, among the s bands, which pull its lower mark down to −9.6 eV, and can pull its centre too, which comes out at −2.45 eV, so neither is given as a value.", "The highest energy at which Cs 5p holds most of the states is −8.08 eV, and the next band begins 5.40 eV above that."]}, "run_times": {"this_property": ["Our DFT code, r²SCAN+rVV10 single point with density of states (18 atoms, 4×4×4 k-mesh, 392-point k-mesh for the density of states, spin-polarised): 19 min on 16 vCPUs (Intel Xeon)."]}}